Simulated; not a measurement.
{"formula": "LiNb2O5", "space_group": "Cmcm", "property": "electric field gradients and quadrupole couplings", "method": {"name": "r²SCAN", "program": "dft", "known_error": "In our tests on 74 crystals, 83 quadrupole couplings of various elements lay typically 10% from the measured ones, and within 25% four times in five, though small ones can be far off."}, "notes": ["The gradients are for atoms at rest. Vzz is the tensor's principal value of largest size. A coupling is the size of eQVzz/h, for the isotope's tabulated quadrupole moment Q (Stone, IAEA, INDC(NDS)-0833, 2021). A site's number counts its element's sites in the structure's order."], "caution": "Some of these results are doubtful; see the notes after them.", "values": {"sites": {"Li": {"Vzz_1e21_V_per_m2": 0.09, "asymmetry": 0.29, "isotope": "7Li", "quadrupole_coupling_size_MHz": 0.089, "highest_NQR_line_MHz": 0.045}, "Nb": {"Vzz_1e21_V_per_m2": 5.07, "asymmetry": 0.79, "Vzz_axis": "towards a neighbouring O", "isotope": "93Nb", "quadrupole_coupling_size_MHz": 39.2, "highest_NQR_line_MHz": 6.19}, "O1": {"Vzz_1e21_V_per_m2": 0.39, "asymmetry": 0.79, "isotope": "17O", "quadrupole_coupling_size_MHz": 0.238, "highest_NQR_line_MHz": 0.065}, "O2": {"Vzz_1e21_V_per_m2": -1.25, "asymmetry": 0.28, "isotope": "17O", "quadrupole_coupling_size_MHz": 0.773, "highest_NQR_line_MHz": 0.228}, "O3": {"Vzz_1e21_V_per_m2": 2.25, "asymmetry": 0.71, "isotope": "17O", "quadrupole_coupling_size_MHz": 1.4, "highest_NQR_line_MHz": 0.387}}}, "structure": {"cell": {"a": 3.88, "b": 9.902, "c": 10.427}, "sites": [["Li", "4c", 0, 0.1774, 0.25], ["Nb", "8f", 0, 0.1374, 0.5741], ["O", "4c", 0, 0.7908, 0.25], ["O", "8f", 0, 0.0435, 0.1136], ["O", "8f", 0, 0.3149, 0.0533]], "relaxed_in": "r²SCAN", "starting_structure": "a calculated one from the Alexandria database"}, "ground_state": {"method": "r²SCAN", "program": "dft", "energy_above_hull_meV_per_atom": 50, "magnetic_order": "none"}, "notes_on_the_results": {"notes": ["By Löwdin's projections, Nb's d orbitals hold 3.18 electrons, and dxy + dx²−y² − (dxz + dyz)/2 − dz² is +0.26, with z along the axis of Vzz. These counts move charge from anions to cations, so they compare only between sites with like neighbours, and to about 0.03 electron. A positive imbalance makes Vzz more positive, but uneven p orbitals, which aren't counted, often outweigh it.", "At Li, O1, O2 and O3, a coarser mesh of k-points may change the gradient by up to a quarter, or by 0.04 × 10²¹ V/m² where it is small."]}, "run_times": {"this_property": ["r²SCAN single point with electric field gradients, 2 runs (16 atoms): 6 s (450 k-points) and 13 s (1,080 k-points) on 16 vCPUs (AMD EPYC).", "r²SCAN single point (16 atoms, 450 k-points): 11 s on 16 vCPUs (AMD EPYC).", "Together these used 8.0 vCPU-minutes."]}}